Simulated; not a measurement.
{"formula": "Ca4InSnP2", "space_group": "Amm2", "property": "orbital make-up of the electronic states", "method": {"name": "r²SCAN+rVV10, with Löwdin's projections of the states", "program": "our DFT code", "known_error": "In our tests on 61 crystals, our DFT code and VASP agreed within 0.05 eV on a centre and 1 point on a share nine times in ten, but another choice of orbitals often changes a share by 10 to 60% of itself, and typically moves a centre by 0.1 eV, or by 0.3 for an early metal's d and 0.7 for a metal's p."}, "notes": ["Our DFT code projects the states on free atoms' orbitals, made orthogonal by Löwdin's method, and our own script averages over energy, so counts and shares are approximate.", "A shell's centre is the mean energy of the middle 80% of its filled states, over all its element's atoms, and its marks are the means around their 10% and 90% points. Its count includes its share of the bonds, so a formally empty shell has one too.", "Energies are from the Fermi level, and states are counted down to −17 eV. A shell may have gaps between its marks, so its centre is a mean and needn't be a level. Weight in a distant band can pull a mark far out, and the centre too.", "Densities of states are of both spins, and are converged to about 5%, except beside narrow peaks and in dips. Those at the Fermi level are averaged over about 0.1 eV, so beside a steep edge they take in its tail.", "The rest of the states lies in shells that aren't named, such as most elements' outer s, or in no orbital, as between the atoms. Most metals' empty p shells aren't projected on, so their neighbours' counts and shares take in part of that weight.", "The empty d shell of Ca is projected on for the shares, and not for the counts.", "The d shell of Ca is wide enough to take in part of the neighbours' states, so its weight at the Fermi level can be too high.", "These states are calculated without spin–orbit coupling, which would split In 5p and Sn 5p."], "values": {"filled_shells": {"In 5s": {"electrons_per_atom": 1.6, "centre_eV": -4.94, "lower_mark_eV": -7.1, "upper_mark_eV": -2.2}, "In 5p": {"electrons_per_atom": 2.3, "centre_eV": null, "lower_mark_eV": null, "upper_mark_eV": -0.3}, "Sn 5s": {"electrons_per_atom": 1.7, "centre_eV": -6.82, "lower_mark_eV": -7.8, "upper_mark_eV": -3.4}, "Sn 5p": {"electrons_per_atom": 3.1, "centre_eV": -1.58, "lower_mark_eV": null, "upper_mark_eV": -0.3}, "P 3p": {"electrons_per_atom": 4.9, "centre_eV": -1.47, "lower_mark_eV": -2.5, "upper_mark_eV": -0.5}}, "states_at_the_fermi_level_per_eV_per_atom": 0.26, "mean_states_per_eV_per_atom_in_ranges_from_the_fermi_level": {"−1.5 to 0 eV": 0.78, "−0.3 to 0 eV": 0.32, "0 to 0.3 eV": 0.29, "0 to 1.5 eV": 0.23}, "shares_at_the_fermi_level_percent": {"Sn 5p": 29, "In 5p": 23, "Ca 3d": 22, "P 3p": 16, "In 5s": 5, "Sn 5s": 2, "the rest": 4}, "states_at_the_fermi_level_per_eV_per_atom_of_its_element": {"Ca 3d": 0.12, "In 5s": 0.1, "In 5p": 0.49, "Sn 5s": 0.033, "Sn 5p": 0.62, "P 3p": 0.16}}, "structure": {"cell": {"a": 5.434, "b": 4.033, "c": 20.591}, "sites": [["Ca", "2a", 0, 0, 0], ["Ca", "2a", 0, 0, 0.1896], ["Ca", "2b", 0.5, 0, 0.3799], ["Ca", "2b", 0.5, 0, 0.5711], ["In", "2a", 0, 0, 0.8278], ["Sn", "2b", 0.5, 0, 0.7443], ["P", "2a", 0, 0, 0.597], ["P", "2b", 0.5, 0, 0.9722]], "relaxed_in": "r²SCAN+rVV10", "starting_structure": "a calculated one from the Open Quantum Materials Database"}, "ground_state": {"method": "r²SCAN+rVV10", "program": "our DFT code", "energy_above_hull_meV_per_atom": 142, "magnetic_order": "none"}, "notes_on_the_results": {"notes": ["Part of In 5p lies far down, among the s bands, which pull its lower mark down to −5.6 eV, and can pull its centre too, which comes out at −1.62 eV, so neither is given as a value.", "Part of Sn 5p lies far down, among the s bands, which pull its lower mark down to −4.2 eV, so that isn't given as a value.", "Within 1.5 eV of the Fermi level the density of states, per eV and atom and averaged over about 0.1 eV, is highest (1.18) at −1.35 eV. It stays above half of that from −2.18 to −0.28 eV, which reaches beyond those 1.5 eV. Within 1.5 eV of the Fermi level it is lowest (0.15) at +0.40 eV."]}, "run_times": {"this_property": ["Our DFT code, r²SCAN+rVV10 single point with density of states, 2 runs (8 atoms, 567 k-points, 3,468-point k-mesh for the density of states): 1.8 to 2.0 min each on 16 vCPUs (Intel Xeon).", "Of these, the runs added for the analysis of the shells (methods run: r²SCAN+rVV10) used 33 vCPU-minutes.", "Of these, the runs added for the analysis of the Fermi level (methods run: r²SCAN+rVV10) used 29 vCPU-minutes.", "A calculation may also rest on runs that weren't added for it."]}}